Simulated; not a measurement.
{"material": "amorphous Al₅₄Ba₂₅Si₁₆B₅ oxide", "nominal_atomic_percent": {"Al": 22.0, "B": 2.04, "Ba": 10.18, "O": 59.27, "Si": 6.52}, "how_its_cells_were_made": "The learned potential PET-MAD-S 1.6 cooled 6 melts of about 100 atoms (starting temperature 3800 to 4500 K) at 100 to 120 K/ps, with its pressure corrected to DFT's, to 45% of their starting temperature, and then to 300 K in a few ps. VASP, in r²SCAN+rVV10 without spin, then relaxed each glass's atoms and volume at 0 K. Springs kept the hot anions from pairing. So fast a quench leaves more disorder than a real glass has, and the composition may really crystallise or unmix.", "cell": "Number 3 of 6. One cell's values scatter about the glass's.", "atoms_in_the_cell": {"Al": 22, "B": 2, "Ba": 10, "O": 60, "Si": 7}, "structure": {"method": "A learned potential's quench, last relaxed in r²SCAN+rVV10 by our DFT code.", "cubic_cell_side_angstrom": 11.371, "positions_angstrom": {"Al": [[0.52, 5.56, 6.1], [7.3, 10.7, 11.09], [6.63, 1.12, 6.29], [8.04, 3.05, 6.69], [7.83, 2.51, 3.73], [4.08, 11.2, 5.35], [6.69, 6.65, 8.96], [2.58, 4.19, 3.93], [8.81, 8.56, 1.86], [5.73, 9.65, 7.25], [10.8, 4.19, 3.42], [8.43, 0.07, 8.19], [0.01, 6.83, 1.78], [0.87, 5.6, 10.37], [3.76, 6.26, 8.97], [3.32, 11.31, 8.35], [5.28, 3.66, 5.1], [6.18, 1.48, 1.34], [5.3, 4.27, 2.22], [0.44, 0.12, 7.41], [5.19, 8.77, 9.74], [4.24, 10.56, 0.7]], "B": [[3.0, 1.24, 10.38], [9.64, 4.75, 6.21]], "Ba": [[2.53, 1.8, 2.08], [3.08, 3.08, 7.31], [1.4, 8.47, 8.11], [9.19, 3.35, 0.65], [10.08, 9.39, 5.6], [6.05, 3.07, 9.72], [6.45, 10.28, 3.47], [7.98, 6.07, 3.73], [3.37, 6.86, 1.07], [11.01, 10.42, 0.07]], "O": [[9.79, 3.46, 7.09], [3.68, 3.03, 4.72], [8.36, 8.56, 3.57], [6.07, 2.96, 6.54], [8.19, 10.58, 9.64], [8.34, 6.31, 8.66], [1.61, 11.13, 8.79], [11.12, 1.6, 0.23], [1.23, 11.02, 2.04], [9.27, 3.34, 3.23], [1.06, 3.57, 3.36], [11.01, 6.23, 9.3], [3.07, 0.18, 11.21], [7.43, 1.38, 2.53], [2.48, 5.36, 9.71], [3.75, 7.78, 9.87], [10.14, 8.28, 7.95], [5.0, 0.29, 1.77], [4.89, 9.66, 5.75], [7.43, 4.91, 11.04], [5.54, 0.77, 5.0], [7.71, 1.74, 7.92], [3.15, 11.1, 3.87], [6.95, 1.07, 11.21], [1.35, 6.68, 3.0], [6.35, 3.73, 3.66], [3.64, 4.66, 2.62], [4.91, 5.37, 5.48], [3.35, 9.45, 1.79], [1.46, 9.1, 3.81], [0.96, 6.74, 0.31], [10.54, 8.36, 1.7], [0.74, 7.26, 5.57], [10.16, 5.94, 6.87], [2.26, 5.18, 5.39], [0.32, 4.11, 11.14], [8.2, 9.99, 1.05], [6.32, 7.27, 10.64], [5.35, 5.5, 8.81], [10.39, 5.48, 2.31], [10.06, 0.02, 7.62], [5.57, 9.88, 11.1], [2.13, 2.3, 10.62], [3.85, 1.38, 9.31], [8.03, 1.84, 5.34], [5.91, 5.82, 1.61], [7.08, 10.84, 7.01], [4.55, 10.08, 8.56], [3.45, 0.59, 6.77], [8.11, 7.07, 1.21], [6.18, 8.24, 8.27], [0.81, 4.35, 7.38], [0.85, 10.16, 6.4], [3.29, 6.63, 7.28], [3.28, 7.39, 4.69], [10.64, 4.71, 5.1], [0.68, 1.82, 6.87], [5.36, 2.99, 1.06], [8.26, 4.66, 5.93], [11.19, 2.56, 9.16]], "Si": [[3.57, 6.2, 5.76], [9.84, 6.76, 8.32], [2.27, 10.16, 2.88], [6.98, 6.27, 0.41], [11.29, 3.02, 7.61], [1.69, 7.6, 4.28], [0.52, 2.6, 10.64]]}}, "density": {"method": "The volume that VASP's r²SCAN+rVV10 gave after the learned potential's quench.", "known_error": "It was 4% from the measured density (root mean square) in 45 oxide glasses and dense films.", "g_per_cm3": 3.55}, "thermal_conductivity": {"method": "Calculated by the harmonic theory of Allen and Feldman, in r²SCAN+rVV10 without spin, by our plane-wave PAW DFT code. That relaxed the cell's atoms again at its volume, to 0.003 eV/Å, and found its force constants by perturbation theory, at 500 eV and Γ. They were interpolated to 4×4×4 wavevectors, with the long-ranged forces of the Born charges. A mode's diffusivity sums its couplings to the others by the heat flux, and we gave that sum's delta function a Gaussian's standard deviation of 1.3 meV, which is four spacings of the lower half of the modes. The modes have Bose–Einstein statistics, and the structure is frozen at every temperature. Anharmonicity, the long free paths of sound waves, any electrons' heat and a film's interfaces are left out.", "known_error": "It usually reads low, and it failed its check on films. For about 55 bulk oxide glasses at room temperature, it gave a median 0.8 of the measured value, and 0.65 to 1.1 for eight in ten. About a quarter of those were measured as diffusivities, which we multiplied by our own heat capacities. For 19 oxide and nitride films the median was 0.8 too, but that range was 0.5 to 1.6, and it predicted the changes between one laboratory's films no better than assuming none. In–Zn and In–Ga–Zn oxides read 0.45 to 0.75, and no oxide of Hf or Zr could be checked. Other temperatures are nearly unchecked, and the cold values can be much lower still, as Si₃N₄'s was at 100 K.", "at_300_k_w_per_m_k": 0.702, "along_x_y_and_z_at_300_k_w_per_m_k": [0.779, 0.654, 0.672], "by_temperature_w_per_m_k": {"100 K": 0.341, "150 K": 0.48, "200 K": 0.579, "250 K": 0.65, "300 K": 0.702, "400 K": 0.769, "500 K": 0.808, "600 K": 0.832}}, "dielectric_response": {"method": "Perturbation theory in r²SCAN+rVV10 by our DFT code, on a shifted 2×2×2 mesh, with the ions' part from the harmonic modes at Γ. One soft mode can dominate that part in a cell.", "known_error": "These weren't themselves checked against measurements. In 356 oxide cells both constants were a median 2% above those of a method in VASP, whose static constant erred by about 25% against measured oxides. That one was 1.6 to 1.8 times too high for five of nine films with much La or Zr, and only 0.4 to 0.6 of the four highest measured constants, those of Nb₂O₅, SrTa₂O₆, LaLuO₃ and a bismuth borate.", "electronic_dielectric_constant": 2.69, "static_dielectric_constant": 8.75, "mean_born_charges_e": {"Al": 2.58, "B": 2.3, "Ba": 2.59, "O": -1.82, "Si": 3.08}}, "run_times": ["r²SCAN+rVV10 relaxation, perturbation theory with a field and Allen–Feldman sums in our DFT code (101 atoms): 485 s on 16 vCPUs (AMD EPYC)."]}